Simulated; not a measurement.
{"film": "amorphous SiO₂", "guest": "Rb", "charge": "+1", "method": "Plane-wave PAW DFT in our DFT code, at Γ, in fixed periodic cells with one added atom of the guest. Many starts were proposed by a learned potential, and r²SCAN found every structure here, with a cutoff of 330 eV, coarse grids and a held total spin. Energies are single points at those structures, with a free spin and the program's search for lower electronic states, in r²SCAN, r²SCAN+rVV10 and PBEsol at 570 eV, and in HSE06 and DD-PBE0 at 510 eV. (The cutoffs are smooth, and the program's warnings quote their upper ends, 10% higher.) Another method may prefer another site, spin or path than r²SCAN's. DD-PBE0 is PBE0 with 1/ε∞ of exact exchange, here 0.47. A full shell with a wide gap was tested for a magnetic state only in r²SCAN. There is no spin–orbit coupling, and no thermal or zero-point term. A cell's highest filled and lowest empty Kohn–Sham levels are given where they lie at the guest, shifted for its images, which can put them outside the gap.", "cells": "The film is modelled by 6 periodic cells, with no surface, which were chosen from 12 for a low energy, a wide gap and few dangling bonds. First the learned potential PET-MAD-S 1.6 quenched them from the melt at a median rate of about 80 K/ps, with springs to keep hot anions from pairing. r²SCAN, in an earlier build of our DFT code, then aged each by keeping whichever of over 100 local disturbances lowered it, and r²SCAN+rVV10 relaxed it to zero stress. This record uses 4 of them.", "check_against_measurements": "This missed its check. In SiO₂, r²SCAN's barriers of Na⁺ and Cu⁺ are 32% and 19% under those from transit times in thermal oxide: 0.66 eV (Stagg, Appl. Phys. Lett., 1977) and 0.93 ± 0.2 eV (Shacham-Diamand et al., J. Electrochem. Soc., 1993, where the charge is our assumption). Ag⁺'s and Cs⁺'s are 56% and 35% under measurements that may include an ion's injection or its release from a trap.", "known_errors": "Cells' barriers scatter by a median 21% of their mean. A missed chain leaves a barrier too high, and a missed site too low. Searched twice as hard from another seed, 11 barriers under 2.8 eV moved by a mean of 7% (37% at worst). Higher ones are usually too high: 11 moved by a mean of 12% (39% at worst), mostly downwards. The RPA, at r²SCAN's structures, differed from 113 full shells' barriers by a mean of 4%, and VASP's r²SCAN from 14 barriers by 1%. In cells four times as large, 9 barriers at charge +1 moved by a mean of 1.4%, and 3 other saddles weren't found again. Real films have rarer and deeper traps, and other defects, than a few small cells do.", "film_alone": {"atoms_in_a_cell": {"O": 72, "Si": 36}, "density_g_per_cm3": 2.24, "r²SCAN_permittivity_at_Γ_as_a_median_of_three_cells": {"static": 3.82, "optical": 2.14}, "gap_at_Γ_eV": {"r²SCAN": 6.39, "r²SCAN+rVV10": 6.27, "PBEsol": 5.66, "HSE06": 7.5, "DD-PBE0": 10.58}}, "definitions": "A cell's barrier is the highest top on the lowest chain of hops found that takes the guest from its lowest site to a site at least 10 Å away, and counts from the lowest site. The search, in r²SCAN, pulled the guest from the low sites in many directions, ran elastic bands between some of them, converged the saddles that mattered, and relaxed to both sides of each. The other methods were run only at the first site and r²SCAN's one or two highest tops, so they can miss their own highest. It's that atom's own barrier, with no field and no other defect. The charge is the whole cell's, and the barrier has no correction for its images. The film's strain energy is that of its atoms as they stand, with the guest taken away, over the untouched film. Its lasting change compares the last site with the first, each emptied and relaxed. Two of the film's atoms count as bonded up to 0.33 Å over their covalent radii's sum, unless both are Si, Ge, B or P and they share two or more N, O or C neighbours. A bond is listed as broken or made only if their distance also changes by over 0.5 Å, and a metal's contacts with metals, Si or Ge aren't listed.", "this_charge's_mean_energy_over_the_stablest_at_mid-gap_eV": {"r²SCAN": 0.0, "HSE06": 0.0}, "mean_barrier_eV": {"r²SCAN": 1.06, "r²SCAN+rVV10": 1.05, "PBEsol": 0.95, "HSE06": 1.05, "DD-PBE0": 0.98}, "methods_spread_percent_of_r²SCAN's": 10, "methods_agree_on_the_cells'_order": true, "rates": {"about": "log₁₀ of the rate a second of such a move, from each method's mean barrier, with an assumed prefactor of 10¹³ a second, no field, and the film and the charge unchanged. An error of 0.2 eV is 1.5 powers of ten at 400 °C.", "100 °C": {"r²SCAN": -1.3, "r²SCAN+rVV10": -1.2, "PBEsol": 0.2, "HSE06": -1.2, "DD-PBE0": -0.2, "r²SCAN's_slowest_and_fastest_cells": [-7.2, 6.8]}, "400 °C": {"r²SCAN": 5.1, "r²SCAN+rVV10": 5.1, "PBEsol": 5.9, "HSE06": 5.1, "DD-PBE0": 5.7, "r²SCAN's_slowest_and_fastest_cells": [1.8, 9.6]}}, "by_cell": {"cell 1": {"search": "177 pulls and 3 bands met 13 sites and 9 converged saddles, in 4,341 force calls, of which the last 3,736 gained little or nothing.", "barrier_eV": {"r²SCAN": 1.14, "r²SCAN+rVV10": 1.11, "PBEsol": 1.04, "HSE06": 1.17, "DD-PBE0": 1.06}, "r²SCAN": {"lowest_site": {"film's_bonds_changed": "none", "neighbours_Å": "O 3.00, O 3.05, O 3.12, O 3.12, O 3.17, O 3.41, O 3.46", "guest's_Bader_charge_e": 0.93, "cell's_moment_μB": 0, "film's_strain_energy_eV": 0.22, "atoms_within_3.6_Å_of_the_guest_xyz": "O -2.12 -0.66 -2.02; O 2.94 0.37 0.71; O -2.44 -1.93 0.25; O -2.08 1.19 2.00; O 2.44 -2.02 -0.03; O 0.40 1.38 3.09; O -0.43 3.14 1.37; O 2.76 1.24 -1.75; Si -0.92 2.17 2.60"}, "highest_top": {"distance_from_the_lowest_site_Å": 8.2, "film's_bonds_changed_since_then": "none", "neighbours_Å": "O 2.63, O 2.67, O 2.94, O 2.94, O 2.97, O 3.06", "guest's_Bader_charge_e": 0.9, "cell's_moment_μB": 0, "film's_strain_energy_eV": 0.63, "atoms_within_3.6_Å_of_the_guest_xyz": "O -1.09 0.46 2.35; O 1.83 -0.46 -1.89; O -2.85 -0.24 0.69; O -0.21 -2.16 -1.98; O 0.69 2.36 1.67; Si 0.63 -1.03 -2.81; O -2.47 -0.15 -1.81; Si 0.08 1.42 2.89; O -0.36 0.16 -3.23; Si -2.49 -0.33 2.25; O 1.20 0.31 3.23; Si -1.85 0.78 -2.98"}, "hops": [{"top_eV": 0.64, "neighbours_at_the_top_Å": "O 2.66, O 2.71, O 2.89, O 3.08, O 3.25, O 3.36, O 3.43", "next_site_eV": 0.08, "neighbours_there_Å": "O 2.79, O 2.95, O 3.00, O 3.01, O 3.07, O 3.10, O 3.15, O 3.31, O 3.37", "guest_moves_Å": 7.0, "film's_largest_move_Å": 0.1, "lesser_sites_passed": 1}, {"top_eV": 1.14, "neighbours_at_the_top_Å": "O 2.63, O 2.67, O 2.94, O 2.94, O 2.97, O 3.06", "next_site_eV": 0.06, "neighbours_there_Å": "O 2.92, O 2.98, O 3.11, O 3.14, O 3.14, O 3.15, O 3.22, O 3.30, O 3.41", "guest_moves_Å": 5.5, "film's_largest_move_Å": 0.1}], "film's_bonds_changed_at_the_end": "none", "lasting_change_in_the_film_eV": 0.0}}, "cell 2": {"search": "223 pulls and 6 bands met 13 sites and 5 converged saddles, in 4,529 force calls, of which the last 3,605 gained little or nothing.", "barrier_eV": {"r²SCAN": 1.5, "r²SCAN+rVV10": 1.5, "PBEsol": 1.33, "HSE06": 1.45, "DD-PBE0": 1.37}, "r²SCAN": {"lowest_site": {"film's_bonds_changed": "none", "neighbours_Å": "O 2.83, O 2.91, O 2.95, O 3.02, O 3.10, O 3.23, O 3.27, O 3.36", "guest's_Bader_charge_e": 0.91, "cell's_moment_μB": 0, "film's_strain_energy_eV": 0.25, "atoms_within_3.6_Å_of_the_guest_xyz": "O -2.12 -1.77 0.63; O 1.24 2.46 -0.92; O 2.22 -0.16 1.94; O 1.66 -1.70 -1.85; O -2.85 1.02 -0.70; O -0.79 -1.79 -2.56; O -1.39 0.71 -2.88; O -2.22 0.25 2.51; O 1.80 -2.59 1.51; Si -2.27 1.78 -2.03; Si 2.97 -1.48 1.38"}, "highest_top": {"distance_from_the_lowest_site_Å": 11.2, "film's_bonds_changed_since_then": "none", "neighbours_Å": "O 2.59, O 2.59, O 2.61, O 2.83, O 3.02, O 3.27", "guest's_Bader_charge_e": 0.9, "cell's_moment_μB": 0, "film's_strain_energy_eV": 0.84, "atoms_within_3.6_Å_of_the_guest_xyz": "O -2.47 0.77 -0.04; O 2.52 -0.59 0.01; O 0.79 -2.48 0.05; O -0.79 2.57 0.90; Si -1.89 2.28 -0.26; O -1.05 2.29 -1.66; Si 2.39 -2.22 -0.14; O 2.47 1.98 -0.82; Si 3.30 0.83 0.02; O -1.65 -2.99 -0.95"}, "hops": [{"top_eV": 0.32, "neighbours_at_the_top_Å": "O 2.70, O 2.76, O 2.79, O 2.82, O 2.97, O 3.17", "next_site_eV": 0.07, "neighbours_there_Å": "O 3.02, O 3.12, O 3.20, O 3.40", "guest_moves_Å": 4.8, "film's_largest_move_Å": 0.1, "lesser_sites_passed": 1}, {"top_eV": 0.59, "neighbours_at_the_top_Å": "O 2.66, O 2.76, O 2.95, O 2.96, O 2.98", "next_site_eV": 0.27, "neighbours_there_Å": "O 2.71, O 2.83, O 2.99, O 3.15, O 3.15, O 3.17, O 3.21, O 3.26, O 3.44", "guest_moves_Å": 5.6, "film's_largest_move_Å": 0.2, "lesser_sites_passed": 1}, {"top_eV": 1.5, "neighbours_at_the_top_Å": "O 2.59, O 2.59, O 2.61, O 2.83, O 3.02, O 3.27", "next_site_eV": 0.08, "neighbours_there_Å": "O 2.91, O 2.93, O 3.05, O 3.13, O 3.44", "guest_moves_Å": 5.2, "film's_largest_move_Å": 0.2}], "film's_bonds_changed_at_the_end": "none", "lasting_change_in_the_film_eV": 0.0}}, "cell 3": {"search": "181 pulls and 4 bands met 12 sites and 3 converged saddles, in 3,076 force calls, until nothing was left to try.", "barrier_eV": {"r²SCAN": 1.14, "r²SCAN+rVV10": 1.14, "PBEsol": 1.01, "HSE06": 1.13, "DD-PBE0": 1.08}, "r²SCAN": {"lowest_site": {"film's_bonds_changed": "none", "neighbours_Å": "O 3.03, O 3.04, O 3.09, O 3.16, O 3.19, O 3.20, O 3.22", "guest's_Bader_charge_e": 0.92, "cell's_moment_μB": 0, "film's_strain_energy_eV": 0.23, "atoms_within_3.6_Å_of_the_guest_xyz": "O 0.05 -2.29 -1.98; O 1.98 -2.26 0.43; O -1.34 2.77 0.24; O -2.22 -2.15 -0.67; O -1.53 0.69 -2.71; O -2.17 1.00 2.12; O -1.36 -1.41 2.56; O 3.47 -0.01 0.24"}, "highest_top": {"distance_from_the_lowest_site_Å": 9.4, "film's_bonds_changed_since_then": "none", "neighbours_Å": "O 2.61, O 2.70, O 2.79, O 2.85, O 2.99, O 3.17, O 3.42", "guest's_Bader_charge_e": 0.9, "cell's_moment_μB": 0, "film's_strain_energy_eV": 0.69, "atoms_within_3.6_Å_of_the_guest_xyz": "O 2.09 -1.27 0.91; O -2.09 0.41 -1.66; O -1.02 2.55 -0.48; O 1.52 1.01 2.18; O 1.16 -2.46 -1.26; Si -2.41 1.73 -0.80; O -1.17 -1.92 -2.23; O -3.00 1.19 0.62; Si 2.57 -0.26 2.10; Si 2.06 -2.70 0.09; O -0.94 1.01 3.13; Si -2.55 -1.13 -1.98"}, "hops": [{"top_eV": 0.16, "neighbours_at_the_top_Å": "O 2.90, O 3.01, O 3.27, O 3.31, O 3.36, O 3.38, O 3.39", "next_site_eV": 0.03, "neighbours_there_Å": "O 2.89, O 3.01, O 3.01, O 3.05, O 3.10, O 3.21, O 3.21, O 3.30", "guest_moves_Å": 3.1, "film's_largest_move_Å": 0.2}, {"top_eV": 1.14, "neighbours_at_the_top_Å": "O 2.61, O 2.70, O 2.79, O 2.85, O 2.99, O 3.17, O 3.42", "next_site_eV": 0.01, "neighbours_there_Å": "O 2.91, O 2.96, O 2.97, O 3.01, O 3.07, O 3.25, O 3.30", "guest_moves_Å": 8.8, "film's_largest_move_Å": 0.1, "lesser_sites_passed": 2}], "film's_bonds_changed_at_the_end": "none", "lasting_change_in_the_film_eV": 0.0}}, "cell 4": {"search": "217 pulls and 4 bands met 11 sites and 5 converged saddles, in 4,177 force calls, of which the last 3,624 gained little or nothing.", "barrier_eV": {"r²SCAN": 0.46, "r²SCAN+rVV10": 0.46, "PBEsol": 0.42, "HSE06": 0.46, "DD-PBE0": 0.41}, "r²SCAN": {"lowest_site": {"film's_bonds_changed": "none", "neighbours_Å": "O 2.92, O 2.97, O 3.09, O 3.15, O 3.18", "guest's_Bader_charge_e": 0.93, "cell's_moment_μB": 0, "film's_strain_energy_eV": 0.22, "atoms_within_3.6_Å_of_the_guest_xyz": "O -2.44 1.50 -0.55; O -1.45 1.93 1.74; O 2.12 -2.22 -0.38; O 2.15 1.43 1.82; O -0.70 -1.83 2.51; O -2.58 -0.33 -2.31; O -1.50 -3.18 0.28; O 2.79 -0.45 -2.11"}, "highest_top": {"distance_from_the_lowest_site_Å": 4.0, "film's_bonds_changed_since_then": "none", "neighbours_Å": "O 2.70, O 2.77, O 3.00, O 3.15, O 3.16, O 3.21, O 3.42", "guest's_Bader_charge_e": 0.92, "cell's_moment_μB": 0, "film's_strain_energy_eV": 0.33, "atoms_within_3.6_Å_of_the_guest_xyz": "O 2.10 -0.90 -1.43; O -2.22 0.23 1.64; O -1.24 2.52 1.05; O 2.99 0.89 0.47; O -2.15 -2.16 0.83; O -2.11 -1.65 -1.77; Si -2.65 1.72 1.20; O 0.14 -1.59 -3.02; Si 3.38 -0.14 -0.75; Si -2.41 -1.30 2.17"}, "hops": [{"top_eV": 0.46, "neighbours_at_the_top_Å": "O 2.70, O 2.77, O 3.00, O 3.15, O 3.16, O 3.21, O 3.42", "next_site_eV": 0.13, "neighbours_there_Å": "O 3.12, O 3.12, O 3.15, O 3.33, O 3.40", "guest_moves_Å": 8.0, "film's_largest_move_Å": 0.1, "lesser_sites_passed": 2}, {"top_eV": 0.19, "neighbours_at_the_top_Å": "O 3.00, O 3.22, O 3.23", "next_site_eV": 0.07, "neighbours_there_Å": "O 3.00, O 3.01, O 3.14, O 3.18, O 3.19", "guest_moves_Å": 4.6, "film's_largest_move_Å": 0.1}], "film's_bonds_changed_at_the_end": "none", "lasting_change_in_the_film_eV": 0.0}}}, "doubts": ["Some of these results are doubtful; see the notes after them."], "notes_on_the_results": {"doubts": ["In cell 4 a clearly lower chain goes 9.5 Å, so the barrier depends much on the distance that is asked."]}, "run_times": ["further relaxations at one charge, in r²SCAN at the searches' cutoff, in our DFT code, 4 runs (109 atoms): 492 to 595 s each on 8 vCPUs (AMD EPYC).", "a stretch of the search for hops, in r²SCAN at the searches' cutoff, in our DFT code, 8 runs (109 atoms): 1,199 to 7,273 s each on 8 vCPUs (AMD EPYC).", "single points in r²SCAN, with the search for lower states, in our DFT code, 8 runs (108 to 109 atoms): 92 to 225 s each on 8 vCPUs (AMD EPYC).", "single points in r²SCAN, then r²SCAN+rVV10, then PBEsol, with the search for lower states, in our DFT code, 8 runs (109 atoms): 77 to 120 s each on 8 vCPUs (AMD EPYC).", "single points in HSE06, then DD-PBE0, with the search for lower states, in our DFT code, 8 runs (109 atoms): 12 to 14 s each on one H200.", "relaxations of the film with the guest taken out, in r²SCAN at the searches' cutoff, in our DFT code, 4 runs (108 atoms): 72 to 164 s each on 4 vCPUs (AMD EPYC)."]}